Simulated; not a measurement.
{"formula": "CrAl3", "space_group": "I4/mmm", "property": "electric field gradients and quadrupole couplings", "method": {"name": "r²SCAN", "program": "dft", "known_error": "In our tests on 74 crystals, none a known magnet or with a U, 83 quadrupole couplings lay typically 10% from the measured ones, but small ones can be far off, and in four salts with nearly degenerate d orbitals Fe's Mössbauer splittings were mostly 1.6 to 3 times too large."}, "notes": ["The gradients are for atoms at rest. Vzz is the tensor's principal value of largest size. A coupling is the size of eQVzz/h, for the isotope's tabulated quadrupole moment Q (Stone, IAEA, INDC(NDS)-0833, 2021). A site's number counts its element's sites in the structure's order.", "The gradients are those of the magnetic state, whose order, uneven filling of the orbitals or slight distortion can give a site a gradient or an asymmetry that the structure's symmetry forbids. Where it makes a site's atoms differ, the largest is given. An NQR line leaves out the hyperfine field of that order, which would split it.", "The remaining notes are on the crystal's structure and ground state.", "r²SCAN can give a metal moments that are too large, or that the real one lacks, and can choose the wrong order."], "caution": "Some of these results are doubtful; see the notes after them.", "structure": {"cell": {"a": 3.822, "c": 8.05}, "sites": [["Cr", "2a", 0, 0, 0], ["Al", "2b", 0, 0, 0.5], ["Al", "4d", 0, 0.5, 0.25]], "relaxed_in": "r²SCAN", "starting_structure": "a calculated one from the Materials Project"}, "values": {"sites": {"Cr": {"Vzz_1e21_V_per_m2": -1.98, "asymmetry": 0.0, "isotope": "53Cr", "quadrupole_coupling_size_MHz": 7.17, "highest_NQR_line_MHz": 3.59}, "Al1": {"Vzz_1e21_V_per_m2": 2.67, "asymmetry": 0.0, "Vzz_axis": "along c", "isotope": "27Al", "quadrupole_coupling_size_MHz": 9.45, "highest_NQR_line_MHz": 2.83}, "Al2": {"Vzz_1e21_V_per_m2": -0.68, "asymmetry": 0.0, "Vzz_axis": "along c", "isotope": "27Al", "quadrupole_coupling_size_MHz": 2.42, "highest_NQR_line_MHz": 0.725}}}, "ground_state": {"method": "r²SCAN", "program": "dft", "energy_above_hull_meV_per_atom": 0, "magnetic_order": "antiferromagnetic"}, "notes_on_the_results": {"notes": ["By Löwdin's projections, Al1's p orbital along the axis of Vzz holds 0.59 electrons, and the two across it 0.78 each on average; Al2's p orbital along the axis of Vzz holds 0.82 electrons, and the two across it 0.73 each on average. These counts move charge from anions to cations, so they compare only between sites with like neighbours, and to about 0.03 electron. In our tests an imbalance of under 0.2 electron followed the gradient poorly.", "At Cr, a coarser mesh of k-points may change the gradient by up to a quarter, or by 0.04 × 10²¹ V/m² where it is small."]}, "run_times": {"this_property": ["r²SCAN single point with electric field gradients, 2 runs (8 atoms, spin-polarised): 10 s (1,568 k-points) and 13 s (3,150 k-points) on 16 vCPUs (AMD EPYC).", "r²SCAN single point (8 atoms, 726 k-points, spin-polarised): 18 s on 4 vCPUs (AMD EPYC).", "Together these used 7.3 vCPU-minutes."]}}